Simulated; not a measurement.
{"formula": "Rb2Mg3Br8", "space_group": "C2/m", "property": "band gap", "method": {"name": "HSE06, without phonons or spin–orbit coupling, but for the values that name the coupling", "program": "dft"}, "notes": ["Coordinates of k are in the reciprocal axes of the conventional cell."], "structure": {"cell": {"a": 16.316, "b": 7.903, "c": 6.853, "beta": 107.03}, "sites": [["Rb", "4i", 0.2598, 0, 0.8306], ["Mg", "2a", 0, 0, 0], ["Mg", "4h", 0, 0.2608, 0.5], ["Br", "4i", 0.0954, 0, 0.3964], ["Br", "4i", 0.3962, 0, 0.5538], ["Br", "8j", 0.0925, 0.2362, 0.8896]], "relaxed_in": "r²SCAN+rVV10", "starting_structure": "a calculated one from the Alexandria database"}, "values": {"band_gap_eV": 5.13, "gap_type": "indirect", "valence_top_at": "zone-boundary point k = (1, 0, −0.5)", "conduction_bottom_at": "Γ", "least_direct_gap_eV": 5.18, "least_direct_gap_at": "Γ", "band_gap_with_spin_orbit_eV": 5.05}, "ground_state": {"method": "r²SCAN+rVV10", "program": "dft", "energy_above_hull_meV_per_atom": 37, "band_gap_eV": 4.52, "magnetic_order": "none"}, "notes_on_the_results": {"notes": ["The gap with spin–orbit coupling is HSE06's, less the 0.08 eV that the coupling takes from the gap in r²SCAN on this structure.", "In r²SCAN the coupling makes the gap direct."], "on_the_method": {"known_error": "In our tests on ten ionic halides to which it gave 4 to 6 eV, HSE06 was 1.1 to 2.6 eV narrower than the measured band gap."}}, "run_times": {"this_property": ["HSE06 single point with band energies (13 atoms, 16 k-points, bands at 4 k-points): 17 s on 16 vCPUs (AMD EPYC).", "r²SCAN single point (13 atoms, 24 k-points): 8 s on 4 vCPUs (AMD EPYC).", "r²SCAN single point (13 atoms, 120 k-points): 13 s on 16 vCPUs (AMD EPYC).", "r²SCAN single point with band energies, 2 runs (13 atoms, 24 k-points): 6 s (bands at 79 k-points) and 6 s (bands at 35 k-points) on 16 vCPUs.", "r²SCAN+SOC single point with band energies (13 atoms, 24 k-points, with a search for the band edges over many further k-points): 17 s on 16 vCPUs (Intel Xeon).", "Together these used 16 vCPU-minutes.", "Of these, the runs added for a study of the band edges with spin–orbit coupling (methods run: r²SCAN, r²SCAN+SOC) used 12 vCPU-minutes.", "A calculation may also rest on runs that weren't added for it."]}}